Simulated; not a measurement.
{"formula": "LiIn2PaTe4", "space_group": "P2/m", "property": "band gap", "method": {"name": "HSE06, without phonons or spin–orbit coupling, but for the values that name the coupling", "program": "dft", "known_error": "In our three tests on gaps that end in an empty f level, HSE06 without spin–orbit coupling lay 0 to 1.1 eV above the measured optical gap."}, "notes": ["HSE06's band edges were sought on its k-mesh, at points where the ground state's bands lie at or near their edges, and where its own levels pointed to a narrower gap. So a place that symmetry doesn't fix is usually taken from those bands, and is only rough.", "The change that spin–orbit coupling makes to the gap is from HSE06 made self-consistent with it.", "Coordinates of k are in the reciprocal axes of the conventional cell.", "The remaining notes are on the crystal's structure and ground state.", "Few compounds of Pa have been made, so a missing competing phase is likelier than usual.", "DFT can miss strong correlation in the 5f bands of protactinium, so the real states at the Fermi level may be quite different."], "caution": "Some of these results are doubtful; see the notes after them.", "values": {"band_gap_eV": 0.45, "gap_type": "indirect", "valence_top_at": "zone-boundary point k = (0, 0, 0.5)", "conduction_bottom_at": "near k = (0.5, 0.32, −0.5)", "least_direct_gap_eV": 0.76, "least_direct_gap_at": "zone-boundary point k = (0, 0, 0.5)", "band_gap_with_spin_orbit_eV": 0.4, "least_direct_gap_with_spin_orbit_eV": 0.77}, "structure": {"cell": {"a": 7.301, "b": 4.388, "c": 8.31, "beta": 107.1}, "sites": [["Li", "1a", 0, 0, 0], ["In", "1f", 0, 0.5, 0.5], ["In", "1g", 0.5, 0, 0.5], ["Pa", "1e", 0.5, 0.5, 0], ["Te", "2m", 0.2618, 0, 0.7792], ["Te", "2n", 0.2525, 0.5, 0.2211]], "relaxed_in": "r²SCAN+rVV10", "starting_structure": "a calculated one from the Alexandria database"}, "ground_state": {"method": "r²SCAN+rVV10", "program": "dft", "energy_above_hull_meV_per_atom": 94, "band_gap_eV": 0.0, "band_gap_with_spin_orbit_eV": 0.0, "magnetic_order": "none"}, "notes_on_the_results": {"notes": ["In so narrow a gap the coupling may have inverted the bands, which this calculation doesn't check.", "The remaining notes are on the crystal's structure and ground state.", "The ground state's bands, in r²SCAN+rVV10, touch or overlap only slightly, and that functional can close a real gap.", "Spin–orbit coupling takes the ground state's density of states at the Fermi level from 0.15 to 0.56 per eV per atom. So large a change may come from a sharp peak, and is then unreliable."]}, "run_times": {"this_property": ["HSE06 single point with band energies, 6 runs (8 atoms): from 35 s (16 k-points, bands at 3 k-points) to 4.7 min (72 k-points, bands at 5 k-points) on 16 vCPUs, summing to 13 min.", "HSE06 single point, 3 runs (8 atoms): from 21 s (16 k-points) to 73 s (72 k-points) on 16 vCPUs (Intel Xeon), summing to 2.3 min.", "HSE06+SOC single point with band energies, 3 runs (8 atoms, 45 k-points): from 3.2 min (bands at 1 k-point) to 5.6 min (bands at 7 k-points) on 32 vCPUs, summing to 14 min.", "Together these used 12 vCPU-hours."]}}